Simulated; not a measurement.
{"formula": "Fe3GeN", "space_group": "P-4m2", "property": "plasma frequency and Fermi velocity", "method": {"name": "r²SCAN", "program": "The DFT code and BoltzTraP2 26.3.1", "known_error": "In our tests on 28 metals, its plasma frequencies missed the measured ones by 13% in the median and were mostly too high, most of all in the magnets Fe and FeSn, at 1.7 and 2.6 times the measured."}, "notes": ["BoltzTraP2 interpolated the bands from 1092 irreducible k-points. The sums over the Fermi surface are at 300 K, without spin–orbit coupling. The plasma frequency is Drude's, unscreened. All electrons are taken to have one mean free path λ, which isn't calculated. Correlations that make electrons heavier are left out.", "These are the figures of the magnetic order that is given, and can change much with that order.", "The remaining notes are on the crystal's structure and ground state.", "r²SCAN can give a metal moments that are too large, or that the real one lacks, and can choose the wrong order."], "caution": "The crystal's structure or ground state is in some doubt; see the notes after the results.", "values": {"plasma_frequency_eV": 1.67, "rms_fermi_velocity_1e5_m_per_s": 1.76, "resistivity_times_mean_free_path_1e-16_ohm_m2": 34.3, "lowest_plasma_frequency_eV": 1.32, "highest_plasma_frequency_eV": 1.82, "resistivity_times_mean_free_path_along_best_axis_1e-16_ohm_m2": 29.4, "resistivity_times_mean_free_path_along_worst_axis_1e-16_ohm_m2": 51.3}, "structure": {"cell": {"a": 3.812, "c": 3.954}, "sites": [["Fe", "1a", 0, 0, 0], ["Fe", "2g", 0, 0.5, 0.4106], ["Ge", "1b", 0.5, 0.5, 0], ["N", "1d", 0, 0, 0.5]], "relaxed_in": "r²SCAN", "starting_structure": "a calculated one from the Alexandria database"}, "ground_state": {"method": "r²SCAN", "program": "dft", "energy_above_hull_meV_per_atom": 115, "magnetic_order": "antiferromagnetic", "kind_of_order_is_decided_in_this_method": false}, "notes_on_the_results": {"notes": ["The plasma frequency is 1.82 eV in the ab plane and 1.32 along c, with a root mean square of 1.67. On their own k-mesh, these sums have 0.40 states per eV and atom at the Fermi level.", "The resistivity times λ is 29.4 × 10⁻¹⁶ Ω m² in the ab plane and 51.3 along c, with a harmonic mean of 34.3.", "The remaining notes are on the crystal's structure and ground state.", "The crystal's relaxation began in space group Pm-3m with 5 atoms in the primitive cell, and didn't keep that symmetry.", "The magnetic order is undecided, since the lowest states are too close to rank with confidence.", "Against the structure on which the magnetic orders were first compared, the lowest one's relaxation strains the crystal by up to 3.2% and shifts atoms by up to 0.34 Å."]}, "run_times": {"this_property": ["r²SCAN single point with band energies, 8 runs (10 atoms, 810 k-points, spin-polarised): from 16 s (bands at 72 k-points) to 85 s (bands at 320 k-points) on 16 vCPUs (Intel Xeon), summing to 5.8 min.", "BoltzTraP2, band interpolation and Boltzmann transport, 4 runs (10 atoms, 8 bands): from 4 s (72 irreducible k-points) to 10 s (1,092 irreducible k-points) on 4 vCPUs (AMD EPYC), summing to 22 s.", "Together these used 95 vCPU-minutes."]}}